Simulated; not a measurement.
{"formula": "Sc5RuIr4", "space_group": "P4/mmm", "property": "Mössbauer parameters", "of": {"nucleus": "193Ir"}, "method": {"name": "r²SCAN", "program": "dft", "known_error": "These runs use's own PAW data, which differ from the ground state's."}, "notes": ["Spin–orbit coupling is left out, which can move the gradients at and beside Ir. In our tests it moved some heavy elements' by next to nothing, and Bi's in Bi₂Se₃ by over half."], "caution": "Some of these results are doubtful; see the notes after them.", "values": {"sites": {"Ir1": {"isomer_shift_mm_per_s": 1.11, "quadrupole_splitting_mm_per_s": -0.16, "Vzz_1e21_V_per_m2": -1.06, "asymmetry": 0, "Vzz_axis": "along c"}, "Ir2": {"isomer_shift_mm_per_s": 1.11, "quadrupole_splitting_mm_per_s": -0.47, "Vzz_1e21_V_per_m2": -3.03, "asymmetry": 0, "Vzz_axis": "along c"}}, "mean_isomer_shift_mm_per_s": 1.11}, "structure": {"cell": {"a": 3.201, "c": 16.079}, "sites": [["Sc", "1a", 0, 0, 0], ["Sc", "2g", 0, 0, 0.2017], ["Sc", "2g", 0, 0, 0.4028], ["Ru", "1d", 0.5, 0.5, 0.5], ["Ir", "2h", 0.5, 0.5, 0.1002], ["Ir", "2h", 0.5, 0.5, 0.3005]], "relaxed_in": "r²SCAN", "starting_structure": "a calculated one from the Alexandria database"}, "ground_state": {"method": "r²SCAN", "program": "dft", "energy_above_hull_meV_per_atom": 14, "magnetic_order": "none"}, "notes_on_the_results": {"notes": ["The parameters are for atoms at rest. Velocities are for the γ ray of 73 keV. The splitting has the sign of eQVzz, for the ground level's tabulated quadrupole moment Q of +751 mb (Stone, IAEA, INDC(NDS)-0833, 2021). A site's number counts its element's sites in the structure's order.", "At Ir1, a coarser mesh of k-points changes the quadrupole splitting by 0.02 mm/s.", "At Ir2, a coarser mesh of k-points changes the quadrupole splitting by 0.02 mm/s.", "By Löwdin's projections in the DFT code, Ir1's d orbitals hold 8.12 electrons, and dxy + dx²−y² − (dxz + dyz)/2 − dz² is −0.01, with z along the axis of Vzz; Ir2's d orbitals hold 8.12 electrons, and dxy + dx²−y² − (dxz + dyz)/2 − dz² is −0.02, with z along the axis of Vzz. These counts move charge from anions to cations, so they compare only between sites with like neighbours, and to about 0.03 electron. A positive imbalance makes Vzz more positive, but uneven p orbitals, which aren't counted, often outweigh it.", "The isomer shift is against Ir metal, from the density at the nucleus by a straight line that is fitted to the measured shifts of 7 sites. So few sites make the known error itself unsure, and five of them are complex ions, which we calculated in salts of our own choice."]}, "run_times": {"this_property": ["r²SCAN single point with electric field gradients (10 atoms, 2,400 k-points): 67 s on 4 vCPUs (Intel Xeon).", "r²SCAN single point with electric field gradients on a coarser k-mesh as a check (10 atoms, 1,176 k-points): 66 s on 4 vCPUs (Intel Xeon).", "r²SCAN single point (10 atoms, 512 k-points): 24 s on 4 vCPUs (AMD EPYC).", "Together these used 10 vCPU-minutes."]}}